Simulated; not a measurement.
{"formula": "Sr2Ag17", "space_group": "R-3m", "property": "electric field gradients and quadrupole couplings", "method": {"name": "r²SCAN", "program": "dft", "known_error": "In our tests on 74 crystals, 83 quadrupole couplings of various elements lay typically 10% from the measured ones, and within 25% four times in five, though small ones can be far off."}, "notes": ["The gradients are for atoms at rest. Vzz is the tensor's principal value of largest size. A coupling is the size of eQVzz/h, for the isotope's tabulated quadrupole moment Q (Stone, IAEA, INDC(NDS)-0833, 2021). A site's number counts its element's sites in the structure's order."], "caution": "Some of these results are doubtful; see the notes after them.", "values": {"sites": {"Sr": {"Vzz_1e21_V_per_m2": 1.63, "asymmetry": 0.0, "Vzz_axis": "along c (towards a neighbouring Ag)", "isotope": "87Sr", "quadrupole_coupling_size_MHz": 12.0, "highest_NQR_line_MHz": 2.0}, "Ag1": {"Vzz_1e21_V_per_m2": 3.74, "asymmetry": 0.0}, "Ag2": {"Vzz_1e21_V_per_m2": 5.49, "asymmetry": 0.75}, "Ag3": {"Vzz_1e21_V_per_m2": -6.62, "asymmetry": 0.24}, "Ag4": {"Vzz_1e21_V_per_m2": -7.89, "asymmetry": 0.55}}}, "structure": {"cell": {"a": 9.654, "c": 14.141}, "sites": [["Sr", "6c", 0, 0, 0.3404], ["Ag", "6c", 0, 0, 0.0982], ["Ag", "9d", 0.5, 0, 0.5], ["Ag", "18f", 0.2977, 0, 0], ["Ag", "18h", 0.1668, 0.8332, 0.4866]], "relaxed_in": "r²SCAN", "starting_structure": "a calculated one from the Alexandria database"}, "ground_state": {"method": "r²SCAN", "program": "dft", "energy_above_hull_meV_per_atom": 6, "magnetic_order": "none"}, "notes_on_the_results": {"notes": ["At Sr, a coarser mesh of k-points changes the gradient by 7%.", "At Ag1, Ag2, Ag3 and Ag4, a coarser mesh of k-points may change the gradient by up to a quarter, or by 0.04 × 10²¹ V/m² where it is small."]}, "run_times": {"this_property": ["r²SCAN single point with electric field gradients, 2 runs (19 atoms): 8 s (256 k-points) and 27 s (9×9×9 k-mesh) on 16 vCPUs."]}}